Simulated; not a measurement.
{"formula": "Ba4Pd3Ge", "space_group": "Pmm2", "property": "orbital make-up of the electronic states", "method": {"name": "r²SCAN, with Löwdin's projections of the states", "program": "our DFT code", "known_error": "In our tests on 61 crystals, our DFT code and VASP agreed within 0.05 eV on a centre and 1 point on a share nine times in ten, but another choice of orbitals often changes a share by 10 to 60% of itself, and typically moves a centre by 0.1 eV, or by 0.3 for an early metal's d and 0.7 for a metal's p."}, "notes": ["Our DFT code projects the states on free atoms' orbitals, made orthogonal by Löwdin's method, and our own script averages over energy, so counts and shares are approximate.", "A shell's centre is the mean energy of the middle 80% of its filled states, over all its element's atoms, and its marks are the means around their 10% and 90% points. Its count includes its share of the bonds, so a formally empty shell has one too.", "Energies are from the Fermi level, and states are counted down to −12 eV, or −17 for Ba 5p, Ge 4s and Ge 4p. A shell may have gaps between its marks, so its centre is a mean and needn't be a level. Weight in a distant band can pull a mark far out, and the centre too.", "Densities of states are of both spins, and are converged to about 5%, except beside narrow peaks and in dips. Those at the Fermi level are averaged over about 0.1 eV, so beside a steep edge they take in its tail.", "The rest of the states lies in shells that aren't named, such as most elements' outer s, or in no orbital, as between the atoms. Most metals' empty p shells aren't projected on, so their neighbours' counts and shares take in part of that weight.", "The empty d shell of Ba is projected on for the shares, and not for the counts.", "The d shell of Ba is wide enough to take in part of the neighbours' states, so its weight at the Fermi level can be too high.", "These states are calculated without spin–orbit coupling, which would split Ba 5p."], "structure": {"cell": {"a": 4.741, "b": 4.705, "c": 11.392}, "sites": [["Ba", "1a", 0, 0, 0], ["Ba", "1b", 0, 0.5, 0.4986], ["Ba", "1c", 0.5, 0, 0.7113], ["Ba", "1d", 0.5, 0.5, 0.2201], ["Pd", "1a", 0, 0, 0.2953], ["Pd", "1b", 0, 0.5, 0.8145], ["Pd", "1c", 0.5, 0, 0.4237], ["Ge", "1d", 0.5, 0.5, 0.9041]], "relaxed_in": "r²SCAN", "starting_structure": "a calculated one from the Alexandria database"}, "values": {"filled_shells": {"Ba 5p": {"electrons_per_atom": 6.0, "centre_eV": -13.93, "lower_mark_eV": -14.3, "upper_mark_eV": -13.6}, "Pd 4d": {"electrons_per_atom": 9.6, "centre_eV": -2.55, "lower_mark_eV": -3.3, "upper_mark_eV": -1.5}, "Ge 4s": {"electrons_per_atom": 1.7, "centre_eV": -7.88, "lower_mark_eV": -8.4, "upper_mark_eV": -4.7}, "Ge 4p": {"electrons_per_atom": 3.8, "centre_eV": -1.49, "lower_mark_eV": -4.1, "upper_mark_eV": -0.2}}, "states_at_the_fermi_level_per_eV_per_atom": 0.52, "mean_states_per_eV_per_atom_in_ranges_from_the_fermi_level": {"−1.5 to 0 eV": 0.63, "−0.3 to 0 eV": 0.83, "0 to 0.3 eV": 0.35, "0 to 1.5 eV": 0.72}, "shares_at_the_fermi_level_percent": {"Ba 5d": 41, "Ge 4p": 26, "Pd 4d": 14, "the rest": 19}, "states_at_the_fermi_level_per_eV_per_atom_of_its_element": {"Ba 5d": 0.43, "Pd 4d": 0.19, "Ge 4s": 0.01, "Ge 4p": 1.09}}, "ground_state": {"method": "r²SCAN", "program": "our DFT code", "energy_above_hull_meV_per_atom": 53, "magnetic_order": "none"}, "notes_on_the_results": {"notes": ["Within 1.5 eV of the Fermi level the density of states, per eV and atom and averaged over about 0.1 eV, is highest (1.31) at +1.35 eV. Within 1.5 eV of the Fermi level it is lowest (0.30) at +0.15 eV."]}, "run_times": {"this_property": ["Our DFT code, r²SCAN single point with density of states, 2 runs (8 atoms, 192 k-points, 1,176-point k-mesh for the density of states): 63 to 64 s each on 16 vCPUs (AMD EPYC).", "Of these, the runs added for the analysis of the shells (methods run: r²SCAN) used 17 vCPU-minutes.", "Of these, the runs added for the analysis of the Fermi level (methods run: r²SCAN) used 17 vCPU-minutes.", "A calculation may also rest on runs that weren't added for it."]}}